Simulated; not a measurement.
{"formula": "La8PdAg2", "space_group": "C2/m", "property": "Bader charges", "method": {"name": "r²SCAN, with Bader's analysis of the density", "program": "our DFT code", "known_error": "In our tests on over 100 crystals, our DFT code's and VASP's mean charges of an element differed by 0.01 e in the median, and by about 0.3 e at most, in perchlorates, where our DFT code's match a calculation with all the electrons."}, "notes": ["Sites are numbered by element in the order of the structure's list, and are given only where an element's atoms differ by 0.05 e or more.", "A Bader charge is not an oxidation state: in a salt it's usually smaller, and in an alloy it also counts how the atoms share the space.", "Our own script averages the atoms' charges, and gives any maximum of the density on a bond between two like atoms of a non-metal or metalloid to those atoms.", "Electrons between the atoms, as in an electride, count as an atom's unless the density has a maximum there."], "structure": {"cell": {"a": 19.197, "b": 5.398, "c": 7.061, "beta": 109.99}, "sites": [["La", "4i", 0.0896, 0, 0.46], ["La", "4i", 0.1679, 0, 0.0129], ["La", "4i", 0.2969, 0, 0.6666], ["La", "4i", 0.4798, 0, 0.2032], ["Pd", "2a", 0, 0, 0], ["Ag", "4i", 0.331, 0, 0.2661]], "relaxed_in": "r²SCAN", "starting_structure": "a calculated one from the Alexandria database"}, "values": {"mean_charges_e": {"La": 0.7, "Pd": -2.04, "Ag": -1.77}, "charges_of_unlike_sites_e": {"La1": 0.54, "La2": 0.92, "La3": 0.57, "La4": 0.76}, "mean_basin_volumes_Å3": {"La": 30.1, "Pd": 34.2, "Ag": 34.3}}, "ground_state": {"method": "r²SCAN", "program": "our DFT code", "energy_above_hull_meV_per_atom": 25, "magnetic_order": "none"}, "run_times": {"this_property": ["Our DFT code, r²SCAN single point with Bader charges (11 atoms, 288 k-points): 36 s on 16 vCPUs (Intel Xeon)."]}}